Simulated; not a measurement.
{"formula": "WO(PO4)", "space_group": "P2_12_12_1", "property": "magnetic ordering temperature, exchange couplings and magnons", "method": {"name": "r²SCAN+U (U = 3 eV on W) fit to collinear orders' energies, with a classical Monte Carlo", "program": "The DFT code and UppASD 6.0.2", "known_error": "On oxides and fluorides with a U it was mostly too low, and came within a quarter of the measured ordering temperature for 7 of 9 in our first test but only 1 of 11 in a second, where it gave 0.1 to 2 times the measured one, and it was far too high for a ferromagnetic iodide."}, "notes": ["The couplings are from the energies of collinear orders, with the relaxed crystal held. 15 runs were made, in cells of up to 56 atoms. The k-meshes have 12 to 24 points.", "The Curie–Weiss temperature is much rougher than an ordering temperature, and can have the wrong sign where couplings compete.", "A coupling's neighbours are the number of such pairs that an atom of its first site has, on average.", "With the same couplings, quantum spins S would have mean-field and Curie–Weiss temperatures (S + 1)/S times as large as these classical ones.", "With a U the couplings and magnons may still be too strong. Classical spins order too low, which can hide that in the temperature.", "The values leave out spin–orbit coupling.", "The remaining notes are on the crystal's structure and ground state.", "The gap in r²SCAN+U may be too narrow, but a U on Mo or W can also open a gap in a crystal that is really a metal.", "The magnetic orders were compared without spin–orbit coupling, which is strong on W, and can change which is lowest.", "r²SCAN+U can choose the wrong magnetic order, or give one to a crystal that really has none.", "A U can give moments to a compound with one d electron that really has none, as it does the metal SrVO₃, and VO₂, whose ions really pair.", "With a U, an order of the d orbitals can distort a crystal far more than it really does."], "caution": "Some of these results are doubtful; see the notes after them.", "values": {"curie_temperature_K": 34, "mean_field_temperature_K": 146, "curie_weiss_temperature_K": 146, "model_keeps_the_order": true, "magnon_bandwidth_meV": 151, "mean_spins_with_what_they_induce_μB": {"W": 1.0}, "chief_couplings": [{"pair": "W–W", "distance_Å": 3.74, "neighbours": 2, "J_meV": 17.7}, {"pair": "W–W", "distance_Å": 5.28, "neighbours": 2, "J_meV": 1.2}]}, "structure": {"cell": {"a": 5.197, "b": 6.65, "c": 11.21}, "sites": [["W", "4a", 0.2484, 0.079, 0.0636], ["P", "4a", 0.2343, 0.7201, 0.8433], ["O", "4a", 0.0166, 0.2753, 0.9841], ["O", "4a", 0.0332, 0.1245, 0.6482], ["O", "4a", 0.0648, 0.429, 0.3914], ["O", "4a", 0.2014, 0.2384, 0.2133], ["O", "4a", 0.2457, 0.915, 0.914]], "relaxed_in": "r²SCAN+U (U = 3 eV on W)", "starting_structure": "a calculated one from the Materials Project"}, "ground_state": {"method": "r²SCAN+U", "program": "dft", "energy_above_hull_meV_per_atom": 0, "magnetic_order": "ferromagnetic"}, "notes_on_the_results": {"notes": ["They are fitted to E = −Σ J e·e over pairs of unit vectors, so a positive J favours parallel spins. There are 7 couplings, out to 6.7 Å, which take in those of longer bonds. Of the couplings, 5 are too small to tell from none, and taken as none. The fit misses the energies by 0.79 meV per spin, where those energies span 39 meV per spin. So large a misfit could hide weak couplings that matter, so the results are rough.", "All of one atom's couplings add up to: W +37.8 meV.", "In the model this order is stable against every small turn, so no spiral, canting or other order lies lower.", "In one direction its order has next to no stiffness, since its layers or chains are hardly coupled or since couplings cancel, and a lone layer or chain of such spins never quite orders. So the Monte Carlo's figure is only an estimate: the temperature at which the order spreads across the finite sample that was simulated, or across one of its layers. Whether and where the real crystal orders would depend on its anisotropy and on quantum fluctuations, which are left out.", "The magnons are from linear spin-wave theory without anisotropy, and some spins twist almost freely, at least in one direction, so no stiffness is given for the long waves.", "The remaining notes are on the crystal's structure and ground state.", "The crystal's relaxation began in space group Pnma with 28 atoms in the primitive cell, and didn't keep that symmetry."]}, "run_times": {"this_property": ["r²SCAN+U single point, 15 runs (spin-polarised): from 19 s (28 atoms, 24 k-points) to 37 s (56 atoms, 12 k-points) on 16 vCPUs (AMD EPYC), summing to 6.6 min.", "UppASD, classical Heisenberg Monte Carlo temperature scan with the model's ground state and spin waves (4 spins and 8 couplings per cell, supercells of some thousands of spins): 39 s on 16 vCPUs (Intel Xeon).", "Together these used 1.9 vCPU-hours."]}}